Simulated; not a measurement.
{"formula": "Cu2PtAl", "space_group": "F-43m", "property": "orbital make-up of the electronic states", "method": {"name": "r²SCAN, with Löwdin's projections of the states", "program": "our DFT code", "known_error": "In our tests on 61 crystals, our DFT code and VASP agreed within 0.05 eV on a centre and 1 point on a share nine times in ten, but another choice of orbitals often changes a share by 10 to 60% of itself, and typically moves a centre by 0.1 eV, or by 0.3 for an early metal's d and 0.7 for a metal's p."}, "notes": ["Our DFT code projects the states on free atoms' orbitals, made orthogonal by Löwdin's method, and our own script averages over energy, so counts and shares are approximate.", "A shell's centre is the mean energy of the middle 80% of its filled states, over all its element's atoms, and its marks are the means around their 10% and 90% points. Its count includes its share of the bonds, so a formally empty shell has one too.", "Energies are from the Fermi level, and states are counted down to −12 eV, or −17 for Al 3p. A shell may have gaps between its marks, so its centre is a mean and needn't be a level. Weight in a distant band can pull a mark far out, and the centre too.", "Densities of states are of both spins, and are converged to about 5%, except beside narrow peaks and in dips. Those at the Fermi level are averaged over about 0.1 eV, so beside a steep edge they take in its tail.", "The rest of the states lies in shells that aren't named, such as most elements' outer s, or in no orbital, as between the atoms. Most metals' empty p shells aren't projected on, so their neighbours' counts and shares take in part of that weight.", "These states are calculated without spin–orbit coupling, which would split Pt 5d."], "structure": {"cell": {"a": 5.936}, "sites": [["Cu", "4a", 0, 0, 0], ["Cu", "4c", 0.25, 0.25, 0.25], ["Pt", "4b", 0.5, 0.5, 0.5], ["Al", "4d", 0.75, 0.75, 0.75]], "relaxed_in": "r²SCAN", "starting_structure": "a calculated one from the Alexandria database"}, "values": {"filled_shells": {"Cu 3d": {"electrons_per_atom": 9.8, "centre_eV": -3.15, "lower_mark_eV": -4.8, "upper_mark_eV": -1.9}, "Pt 5d": {"electrons_per_atom": 9.2, "centre_eV": -4.04, "lower_mark_eV": -6.0, "upper_mark_eV": -1.7}, "Al 3p": {"electrons_per_atom": 2.6, "centre_eV": -4.35, "lower_mark_eV": -7.6, "upper_mark_eV": -0.7}}, "states_at_the_fermi_level_per_eV_per_atom": 0.3, "mean_states_per_eV_per_atom_in_ranges_from_the_fermi_level": {"−1.5 to 0 eV": 0.35, "−0.3 to 0 eV": 0.32, "0 to 0.3 eV": 0.3, "0 to 1.5 eV": 0.26}, "shares_at_the_fermi_level_percent": {"Al 3p": 31, "Pt 5d": 22, "Cu 3d": 18, "the rest": 29}, "states_at_the_fermi_level_per_eV_per_atom_of_its_element": {"Cu 3d": 0.11, "Pt 5d": 0.26, "Al 3p": 0.38}}, "ground_state": {"method": "r²SCAN", "program": "our DFT code", "energy_above_hull_meV_per_atom": 68, "magnetic_order": "none"}, "notes_on_the_results": {"notes": ["Within 1.5 eV of the Fermi level the density of states, per eV and atom and averaged over about 0.1 eV, is highest (0.39) at −1.05 eV. Within 1.5 eV of the Fermi level it is lowest (0.22) at the upper end of that range."]}, "run_times": {"this_property": ["Our DFT code, r²SCAN single point with density of states (4 atoms, 10×10×10 k-mesh, 19×19×19 k-mesh for the density of states): 22 s on 4 vCPUs (Intel Xeon)."]}}